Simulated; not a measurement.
{"formula": "NH4CsCl2", "space_group": "I4_1/amd", "property": "orbital make-up of the electronic states", "method": {"name": "r²SCAN, with Löwdin's projections of the states", "program": "our DFT code", "known_error": "In our tests on 61 crystals, our DFT code and VASP agreed within 0.05 eV on a centre and 1 point on a share nine times in ten, but another choice of orbitals often changes a share by 10 to 60% of itself, and typically moves a centre by 0.1 eV, or by 0.3 for an early metal's d and 0.7 for a metal's p."}, "notes": ["Our DFT code projects the states on free atoms' orbitals, made orthogonal by Löwdin's method, and our own script averages over energy, so counts and shares are approximate.", "A shell's centre is the mean energy of the middle 80% of its filled states, over all its element's atoms, and its marks are the means around their 10% and 90% points. Its count includes its share of the bonds, so a formally empty shell has one too.", "What a shell has below the lowest energy that is counted, as in the 2s bands of N, O and F, is left out, so its count can be short.", "Energies are from the valence-band top, and states are counted down to −12 eV, or −17 for Cs 5p. A shell may have gaps between its marks, so its centre is a mean and needn't be a level. Weight in a distant band can pull a mark far out, and the centre too.", "The shares of the highest filled and the lowest empty state are means over any states that are degenerate with them. Those within 0.3 eV can differ, since a flatter band nearby can outweigh that state.", "The empty d shell of Cs isn't projected on, so the other atoms' shares take in part of that weight.", "These states are calculated without spin–orbit coupling, which would split Cs 5p.", "The remaining notes are on the crystal's structure and ground state.", "The gap in r²SCAN is typically 20 to 30% too narrow, by our tests."], "caution": "Some of these results are doubtful; see the notes after them.", "structure": {"origin_choice": 2, "cell": {"a": 6.744, "c": 13.73}, "sites": [["Cs", "4a", 0, 0.75, 0.125], ["N", "4b", 0, 0.25, 0.375], ["H", "16h", 0, 0.1255, 0.4176], ["Cl", "8e", 0, 0.25, 0.141]], "relaxed_in": "r²SCAN", "starting_structure": "a calculated one from the Alexandria database"}, "values": {"filled_shells": {"Cs 5p": {"electrons_per_atom": 6.0, "centre_eV": -5.86, "lower_mark_eV": -6.0, "upper_mark_eV": -5.7}, "N 2p": {"electrons_per_atom": 4.2, "centre_eV": -7.57, "lower_mark_eV": -7.7, "upper_mark_eV": -7.4}, "H 1s": {"electrons_per_atom": 0.4, "centre_eV": -7.56, "lower_mark_eV": -7.7, "upper_mark_eV": -6.3}, "Cl 3p": {"electrons_per_atom": 5.8, "centre_eV": -0.4, "lower_mark_eV": -0.7, "upper_mark_eV": -0.2}}, "shares_within_0.3_eV_of_the_valence_band_top_percent": {"Cl 3p": 96, "the rest": 4}, "shares_within_0.3_eV_of_the_conduction_band_bottom_percent": {"H 1s": 16, "Cl 3p": 2, "the rest": 82}, "shares_of_the_highest_filled_state_percent": {"Cl 3p": 94, "the rest": 6}, "shares_of_the_lowest_empty_state_percent": {"H 1s": 15, "the rest": 85}}, "ground_state": {"method": "r²SCAN", "program": "our DFT code", "energy_above_hull_meV_per_atom": 36, "magnetic_order": "none"}, "notes_on_the_results": {"notes": ["The highest energy at which Cs 5p holds most of the states is −5.69 eV, and the next band begins 4.75 eV above that.", "The rest of the states lies in shells that aren't named, such as most elements' outer s, or in no orbital, as between the atoms. At the conduction-band bottom it is so large that the named shells are a poor description. Most metals' empty p shells aren't projected on, so their neighbours' counts and shares take in part of that weight."]}, "run_times": {"this_property": ["Our DFT code, r²SCAN single point with density of states (16 atoms, 4×4×4 k-mesh, 9×9×9 k-mesh for the density of states): 13 s on 16 vCPUs (Intel Xeon)."]}}